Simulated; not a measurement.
{"formula": "Ni5InAs", "space_group": "P4/mmm", "property": "orbital make-up of the electronic states", "method": {"name": "r²SCAN, with Löwdin's projections of the states", "program": "our DFT code", "known_error": "In our tests on 61 crystals, our DFT code and VASP agreed within 0.05 eV on a centre and 1 point on a share nine times in ten, but another choice of orbitals often changes a share by 10 to 60% of itself, and typically moves a centre by 0.1 eV, or by 0.3 for an early metal's d and 0.7 for a metal's p."}, "notes": ["Our DFT code projects the states on free atoms' orbitals, made orthogonal by Löwdin's method, and our own script averages over energy, so counts and shares are approximate.", "A shell's centre is the mean energy of the middle 80% of its filled states, over all its element's atoms, and its marks are the means around their 10% and 90% points. Its count includes its share of the bonds, so a formally empty shell has one too.", "Energies are from the Fermi level, and states are counted down to −12 eV, or −17 for In 5s, In 5p, As 4s and As 4p. A shell may have gaps between its marks, so its centre is a mean and needn't be a level. Weight in a distant band can pull a mark far out, and the centre too.", "Densities of states are of both spins, and are converged to about 5%, except beside narrow peaks and in dips. Those at the Fermi level are averaged over about 0.1 eV, so beside a steep edge they take in its tail.", "The rest of the states lies in shells that aren't named, such as most elements' outer s, or in no orbital, as between the atoms. Most metals' empty p shells aren't projected on, so their neighbours' counts and shares take in part of that weight.", "These states are calculated without spin–orbit coupling, which would split In 5p."], "structure": {"cell": {"a": 3.72, "c": 6.47}, "sites": [["Ni", "1a", 0, 0, 0], ["Ni", "4i", 0, 0.5, 0.2867], ["In", "1c", 0.5, 0.5, 0], ["As", "1b", 0, 0, 0.5]], "relaxed_in": "r²SCAN", "starting_structure": "a calculated one, made by putting other elements into a structure from the Materials Project or the Crystallography Open Database and relaxing it with the learned potential PET-OMat"}, "values": {"filled_shells": {"Ni 3d": {"electrons_per_atom": 8.9, "centre_eV": -1.84, "lower_mark_eV": -3.5, "upper_mark_eV": -0.8}, "In 5s": {"electrons_per_atom": 1.3, "centre_eV": -6.92, "lower_mark_eV": -8.9, "upper_mark_eV": -2.9}, "In 5p": {"electrons_per_atom": 2.5, "centre_eV": -3.92, "lower_mark_eV": -7.1, "upper_mark_eV": -1.8}, "As 4s": {"electrons_per_atom": 1.6, "centre_eV": -12.83, "lower_mark_eV": -13.6, "upper_mark_eV": -8.1}, "As 4p": {"electrons_per_atom": 3.9, "centre_eV": -5.25, "lower_mark_eV": -6.8, "upper_mark_eV": -2.1}}, "states_at_the_fermi_level_per_eV_per_atom": 0.18, "mean_states_per_eV_per_atom_in_ranges_from_the_fermi_level": {"−1.5 to 0 eV": 1.9, "−0.3 to 0 eV": 0.2, "0 to 0.3 eV": 0.26, "0 to 1.5 eV": 0.44}, "shares_at_the_fermi_level_percent": {"Ni 3d": 73, "As 4p": 9, "In 5p": 8, "In 5s": 3, "As 4s": 1, "the rest": 6}, "states_at_the_fermi_level_per_eV_per_atom_of_its_element": {"Ni 3d": 0.18, "In 5s": 0.033, "In 5p": 0.1, "As 4s": 0.014, "As 4p": 0.11}}, "ground_state": {"method": "r²SCAN", "program": "our DFT code", "energy_above_hull_meV_per_atom": 2, "magnetic_order": "none"}, "notes_on_the_results": {"notes": ["Within 1.5 eV of the Fermi level the density of states, per eV and atom and averaged over about 0.1 eV, is highest (3.80) at −1.15 eV. It stays above half of that from −1.58 to −0.88 eV, which reaches beyond those 1.5 eV. Within 1.5 eV of the Fermi level it is lowest (0.17) at −0.05 eV."]}, "run_times": {"this_property": ["Our DFT code, r²SCAN single point with density of states (7 atoms, 600 k-points, 3,240-point k-mesh for the density of states): 38 s on 4 vCPUs (AMD EPYC)."]}}